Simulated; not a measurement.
{"formula": "La2O2S", "space_group": "P-3m1", "property": "an insulator's quasiparticle gap, as photoemission measures it", "method": {"name": "a repeat of G₀W₀, starting from the crystal as relaxed in r²SCAN", "program": "VASP 6.6.1", "settings": {"start": "r²SCAN"}, "as_run": ["G₀W₀ was repeated only on a coarser k-mesh and with the smaller bases, with no estimate of the repeat's own error. The corrections for finer meshes and for the largest basis are our DFT code's in both results, and are unchecked."], "by_quantity": ["band gap, least direct gap: G₀W₀ from r²SCAN"], "the_first_calculation_in_general": "One step of many-body perturbation theory corrects a starting functional's band edges for screened exchange and correlation. Excitons, phonons and spin–orbit coupling, which usually lower absorption edges, are left out. Started from r²SCAN it averaged 0.1 eV above 24 simple solids' measured gaps, and started from HSE06 0.3, scattering by 0.2. From r²SCAN, shallow filled d levels left gaps too narrow, by 1.4 eV in CuCl and 0.5 in ZnO, probably partly because our basis is incomplete. Our DFT code calculates the quasiparticle levels. Our own scripts extrapolate them in plane waves and k-points, interpolate the corrections onto the crystal's denser bands, and for heavy atoms may estimate spin–orbit coupling from its effect in r²SCAN."}, "caution": "Some of these results are doubtful; see the notes after them.", "values": {"band_gap_by_G₀W₀_from_r²SCAN_in_eV": 4.79, "least_direct_gap_by_G₀W₀_from_r²SCAN_in_eV": 5.49, "excess_of_the_least_direct_gap_over_the_band_gap_by_G₀W₀_from_r²SCAN_in_eV": 0.7}, "structure": {"cell": {"a": 4.059, "c": 6.963}, "sites": [["La", "2d", "1/3", "2/3", 0.2807], ["O", "2d", "1/3", "2/3", 0.6277], ["S", "1a", 0, 0, 0]], "relaxed_in": "r²SCAN", "starting_structure": "a measured one from the Crystallography Open Database"}, "notes_on_the_results": {"notes": ["VASP repeated G₀W₀ from r²SCAN on the ground state's structure, with its own PAW files, on 24 k-points. A band edge lies off that mesh, so the two codes are taken to differ there as they do on it. VASP also repeated the runs that extrapolate the basis, up to a cutoff of 260 eV in the screening, on a coarse mesh. The corrections for finer meshes and higher cutoffs are our DFT code's.", "Band gap by G₀W₀: 4.79 eV with VASP's runs in place of those of our DFT code, against 4.68 from our DFT code alone. The least direct gap is 5.49 eV, against 5.42.", "G₀W₀ was repeated only on a coarser k-mesh and with the smaller bases, with no estimate of the repeat's own error. The corrections for finer meshes and for the largest basis are our DFT code's in both results, and are unchecked."]}, "run_times": {"this_calculation": ["VASP, G₀W₀@r²SCAN quasiparticle energies with their ground state, 4 runs (5 atoms): from 51 s (2×2×2 k-mesh, 496 bands, 165 eV screening cutoff) to 3.4 min (2×2×2 k-mesh, 960 bands, 260 eV screening cutoff) on 16 vCPUs (AMD EPYC), summing to 7.4 min."]}}